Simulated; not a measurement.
{"formula": "Ag2MnAlSe4", "space_group": "I-4", "property": "orbital make-up of the electronic states", "method": {"name": "r²SCAN+rVV10, with Löwdin's projections of the states", "program": "our DFT code", "known_error": "In our tests on 61 crystals, our DFT code and VASP agreed within 0.05 eV on a centre and 1 point on a share nine times in ten, but another choice of orbitals often changes a share by 10 to 60% of itself, and typically moves a centre by 0.1 eV, or by 0.3 for an early metal's d and 0.7 for a metal's p."}, "notes": ["Our DFT code projects the states on free atoms' orbitals, made orthogonal by Löwdin's method, and our own script averages over energy, so counts and shares are approximate.", "A shell's centre is the mean energy of the middle 80% of its filled states, over all its element's atoms, and its marks are the means around their 10% and 90% points. Its count includes its share of the bonds, so a formally empty shell has one too.", "Energies are from the Fermi level, and states are counted down to −12 eV, or −17 for Al 3p and Se 4p. A shell may have gaps between its marks, so its centre is a mean and needn't be a level. Weight in a distant band can pull a mark far out, and the centre too.", "Densities of states are of both spins, and are converged to about 5%, except beside narrow peaks and in dips. Those at the Fermi level are averaged over about 0.1 eV, so beside a steep edge they take in its tail.", "The rest of the states lies in shells that aren't named, such as most elements' outer s, or in no orbital, as between the atoms. Most metals' empty p shells aren't projected on, so their neighbours' counts and shares take in part of that weight.", "These states are calculated without spin–orbit coupling, which would split Se 4p.", "The remaining notes are on the crystal's structure and ground state.", "Without a U, r²SCAN+rVV10 can turn an insulating sulfide or selenide with moments into a metal, as r²SCAN did GaV₄S₈ in our tests, though most such metals had no gap in HSE06 either.", "r²SCAN+rVV10 can give a metal moments that are too large, or that the real one lacks, and can choose the wrong order."], "caution": "The crystal's structure or ground state is in some doubt; see the notes after the results.", "structure": {"cell": {"a": 5.897, "c": 11.292}, "sites": [["Ag", "2a", 0, 0, 0], ["Ag", "2c", 0, 0.5, 0.25], ["Mn", "2b", 0, 0, 0.5], ["Al", "2d", 0, 0.5, 0.75], ["Se", "8g", 0.2229, 0.2562, 0.6278]], "relaxed_in": "r²SCAN+rVV10", "starting_structure": "a calculated one from the Alexandria database"}, "values": {"filled_shells": {"Ag 4d": {"electrons_per_atom": 9.8, "centre_eV": -3.51, "lower_mark_eV": -4.5, "upper_mark_eV": -1.6}, "Mn 3d": {"electrons_per_atom": 5.3, "centre_eV": -2.94, "lower_mark_eV": -4.3, "upper_mark_eV": -1.1}, "Al 3p": {"electrons_per_atom": 1.7, "centre_eV": null, "lower_mark_eV": null, "upper_mark_eV": -1.7}, "Se 4p": {"electrons_per_atom": 4.8, "centre_eV": -2.9, "lower_mark_eV": -5.0, "upper_mark_eV": -0.7}}, "states_at_the_fermi_level_per_eV_per_atom": 0.41, "mean_states_per_eV_per_atom_in_ranges_from_the_fermi_level": {"−1.5 to 0 eV": 0.7, "−0.3 to 0 eV": 0.29, "0 to 0.3 eV": 0.37, "0 to 1.5 eV": 0.082}, "shares_at_the_fermi_level_percent": {"Se 4p": 69, "Ag 4d": 15, "Mn 3d": 11, "Al 3p": 1, "the rest": 4}, "states_at_the_fermi_level_per_eV_per_atom_of_its_element": {"Ag 4d": 0.25, "Mn 3d": 0.37, "Al 3p": 0.028, "Se 4p": 0.57}}, "ground_state": {"method": "r²SCAN+rVV10", "program": "our DFT code", "energy_above_hull_meV_per_atom": 58, "magnetic_order": "ferromagnetic"}, "notes_on_the_results": {"notes": ["Part of Al 3p lies far down, among the s bands, which pull its lower mark down to −13.1 eV, and can pull its centre too, which comes out at −6.39 eV, so neither is given as a value.", "Within 1.5 eV of the Fermi level the density of states, per eV and atom and averaged over about 0.1 eV, is highest (1.08) at the lower end of that range. Within 1.5 eV of the Fermi level it is lowest (0.000) at +1.20 eV.", "The remaining notes are on the crystal's structure and ground state.", "The Mn ions lie on a symmetry axis and, by a rough count from the net moment, may have their d level partly filled. Uniform strains that split it led to no clearly lower state, but no run started from a Jahn–Teller distortion that alternates from ion to ion. So r²SCAN+rVV10 could have missed a gap that needs such a distortion, or an order of the orbitals or charges."]}, "run_times": {"this_property": ["Our DFT code, r²SCAN+rVV10 single point with density of states (8 atoms, 7×7×7 k-mesh, 13×13×13 k-mesh for the density of states, spin-polarised): 93 s on 16 vCPUs (AMD EPYC)."]}}